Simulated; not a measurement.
{"formula": "LaAgBi2", "space_group": "P4/nmm", "property": "relaxed structure and formation energy", "method": {"name": "r²SCAN+rVV10", "program": "dft"}, "notes": ["A learned potential took the relaxation's first steps, and DFT finished it. No distortion of lower symmetry was looked for, except any that an order of spins or orbitals brings, so the crystal may be unstable against one.", "The values with spin–orbit coupling rest on a further run, with no atom moved. All the others leave it out.", "The hull is built from a list of measured and predicted phases of these elements, in the same method. Most of those were relaxed by a learned potential and then loosely by DFT, which in a few left the potential's cell as it was.", "In our tests the cohesive energies of 22 transition metals missed by 0.4 eV per atom on average, and a compound carries its elements' errors in proportion.", "Without spin–orbit coupling, which lowers free atoms of Tl, Pb, Bi and Po, the cohesive energy is too high.", "A label such as Bi1 counts that element's sites, in the structure's order.", "The formation energy is relative to double hcp La, fcc Ag and rhombohedral Bi.", "Our list of phases has no other structure of this formula, so none was compared."], "structure": {"origin_choice": 2, "cell": {"a": 4.542, "c": 10.886}, "sites": [["La", "2c", 0.25, 0.25, 0.2531], ["Ag", "2a", 0.75, 0.25, 0], ["Bi", "2b", 0.75, 0.25, 0.5], ["Bi", "2c", 0.25, 0.25, 0.8264]], "relaxed_in": "r²SCAN+rVV10", "before_relaxation": {"source": "a calculated one from the Alexandria database", "space_group": "P4/nmm", "origin_choice": 2, "cell": {"a": 4.656, "c": 10.587}, "sites": [["La", "2c", 0.25, 0.25, 0.2501], ["Ag", "2a", 0.75, 0.25, 0], ["Bi", "2b", 0.75, 0.25, 0.5], ["Bi", "2c", 0.25, 0.25, 0.8195]]}}, "values": {"formation_energy_eV_per_atom": -0.699, "energy_above_hull_meV_per_atom": 0, "cohesive_energy_eV_per_atom": 3.82, "band_gap_eV": 0.0, "states_at_fermi_level_per_eV_per_atom": null, "unenhanced_sommerfeld_coefficient_mJ_per_K2_per_mol_of_atoms": null, "density_g_per_cm3": 9.83, "volume_Å3_per_atom": 28.08, "magnetic_order": "none", "formation_energy_with_spin_orbit_eV_per_atom": -0.69, "band_gap_with_spin_orbit_eV": 0.0, "states_at_fermi_level_with_spin_orbit_per_eV_per_atom": null, "dimensions_of_bonding": 3, "is_polar": false, "nearest_neighbours_Å": {"Ag–Bi": 2.95, "Bi–Bi": 3.21, "La–Bi": 3.33}, "neighbours": {"La": "8 Bi (4 at 3.33 and 4 at 3.52 Å) and 4 Ag at 3.57 Å [distorted cuboctahedron]", "Ag": "4 Bi at 2.95 Å, 4 Ag at 3.21 Å and 4 La at 3.57 Å", "Bi1": "4 Bi at 3.21 Å and 4 La at 3.52 Å", "Bi2": "4 Ag at 2.95 Å and 4 La at 3.33 Å"}, "lowest_mixture_of_other_formulas": [{"formula": "LaBi2", "space_group": "C2/m", "share_of_atoms": 0.75, "formation_energy_eV_per_atom": -0.887, "structure_is_from": "our own calculations"}, {"formula": "Ag", "share_of_atoms": 0.25}], "energy_above_that_mixture_meV_per_atom": -33}, "notes_on_the_results": {"notes": ["The relaxed crystal is itself among the listed phases, one built by analogy.", "No lower state came from starting with parallel spins.", "No value is given for the states at the Fermi level or the Sommerfeld coefficient, since the k-mesh may be too coarse for them."], "on_the_method": {"known_error": "On compounds with a large volume per atom in our tests, it missed measured formation enthalpies by 0.06 eV per atom and volumes by 1.7% on average. Its competing phases and elements may have used any of our builds. Put on one zero, their energies agreed within 0.13 meV per atom in nine of ten, but about one magnetic run in fifty ended in another state."}}, "run_times": {"relaxation_and_ground_state": ["The learned potential PET-MAD, first guess at the structure, which DFT may not use (8 atoms): 9 s on 4 vCPUs (AMD EPYC).", "r²SCAN+rVV10 single point, 5 runs (8 atoms): from 12 s (75 k-points, spin-polarised) to 18 s (384 k-points) on 4 vCPUs (AMD EPYC), summing to 68 s.", "r²SCAN+rVV10 relaxation (8 atoms, 192 k-points, 6 steps): 11 s on 16 vCPUs (AMD EPYC).", "r²SCAN+rVV10 single point with band energies (8 atoms, 196 k-points, bands at 121 k-points): 9 s on 16 vCPUs (AMD EPYC).", "r²SCAN+rVV10 single point with density of states (8 atoms, 147 k-points, 1,176-point k-mesh for the density of states): 9 s on 16 vCPUs (AMD EPYC).", "r²SCAN+rVV10+SOC single point with density of states (8 atoms, 147 k-points, 1,176-point k-mesh for the density of states): 26 s on 16 vCPUs (AMD EPYC).", "Together these used 20 vCPU-minutes."]}}